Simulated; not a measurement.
{"formula": "In", "space_group": "Cmce", "property": "orbital make-up of the electronic states", "method": {"name": "r²SCAN, with Löwdin's projections of the states", "program": "our DFT code", "known_error": "In our tests on 61 crystals, our DFT code and VASP agreed within 0.05 eV on a centre and 1 point on a share nine times in ten, but another choice of orbitals often changes a share by 10 to 60% of itself, and typically moves a centre by 0.1 eV, or by 0.3 for an early metal's d and 0.7 for a metal's p."}, "notes": ["Our DFT code projects the states on free atoms' orbitals, made orthogonal by Löwdin's method, and our own script averages over energy, so counts and shares are approximate.", "A shell's centre is the mean energy of the middle 80% of its filled states, over all its element's atoms, and its marks are the means around their 10% and 90% points. Its count includes its share of the bonds, so a formally empty shell has one too.", "Energies are from the Fermi level, and states are counted down to −17 eV. A shell may have gaps between its marks, so its centre is a mean and needn't be a level. Weight in a distant band can pull a mark far out, and the centre too.", "Densities of states are of both spins, and are converged to about 5%, except beside narrow peaks and in dips. Those at the Fermi level are averaged over about 0.1 eV, so beside a steep edge they take in its tail.", "The rest of the states lies in shells that aren't named, such as most elements' outer s, or in no orbital, as between the atoms.", "These states are calculated without spin–orbit coupling, which would split In 5p."], "values": {"filled_shells": {"In 5s": {"electrons_per_atom": 1.1, "centre_eV": -5.36, "lower_mark_eV": -8.5, "upper_mark_eV": -1.9}, "In 5p": {"electrons_per_atom": 1.9, "centre_eV": -3.09, "lower_mark_eV": -7.4, "upper_mark_eV": -0.6}}, "states_at_the_fermi_level_per_eV_per_atom": 0.22, "mean_states_per_eV_per_atom_in_ranges_from_the_fermi_level": {"−1.5 to 0 eV": 0.48, "−0.3 to 0 eV": 0.28, "0 to 0.3 eV": 0.15, "0 to 1.5 eV": 0.42}, "shares_at_the_fermi_level_percent": {"In 5p": 82, "In 5s": 16, "the rest": 2}, "states_at_the_fermi_level_per_eV_per_atom_of_its_element": {"In 5s": 0.035, "In 5p": 0.18}}, "structure": {"cell": {"a": 5.137, "b": 8.716, "c": 5.159}, "sites": [["In", "8f", 0, 0.1563, 0.0846]], "relaxed_in": "r²SCAN", "starting_structure": "a calculated one from the Open Quantum Materials Database"}, "ground_state": {"method": "r²SCAN", "program": "our DFT code", "energy_above_hull_meV_per_atom": 0, "magnetic_order": "none"}, "notes_on_the_results": {"notes": ["Within 1.5 eV of the Fermi level the density of states, per eV and atom and averaged over about 0.1 eV, is highest (0.68) at +1.05 eV. Within 1.5 eV of the Fermi level it is lowest (0.14) at +0.15 eV."]}, "run_times": {"this_property": ["Our DFT code, r²SCAN single point with density of states (4 atoms, 448 k-points, 2,925-point k-mesh for the density of states): 36 s on 4 vCPUs (Intel Xeon)."]}}